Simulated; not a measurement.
{"formula": "Ni6Pt2Ge", "space_group": "C2/m", "property": "electric field gradients and quadrupole couplings", "method": {"name": "r²SCAN", "program": "our DFT code", "known_error": "These runs use our DFT code's usual PAW data, as the ground state did."}, "notes": ["The gradients are for atoms at rest. Vzz is the tensor's principal value of largest size. A coupling is the size of eQVzz/h, for the isotope's tabulated quadrupole moment Q (Stone, IAEA, INDC(NDS)-0833, 2021). A site's number counts its element's sites in the structure's order.", "Spin–orbit coupling is left out, which can move the gradients at and beside Pt. In our tests it moved some heavy elements' by next to nothing, and Bi's in Bi₂Se₃ by over half.", "We haven't compared a gradient at Pt with measurement, so the known error doesn't cover it.", "The gradients are those of the magnetic state, whose order, uneven filling of the orbitals or slight distortion can give a site a gradient or an asymmetry that the structure's symmetry forbids. Where it makes a site's atoms differ, the largest is given. An NQR line leaves out the hyperfine field of that order, which would split it.", "The remaining notes are on the crystal's structure and ground state.", "r²SCAN can give a metal moments that are too large, or that the real one lacks, and can choose the wrong order."], "caution": "Some of these results are doubtful; see the notes after them.", "structure": {"cell": {"a": 10.806, "b": 2.677, "c": 7.72, "beta": 104.57}, "sites": [["Ni", "4i", -0.0004, 0, 0.6849], ["Ni", "4i", 0.3331, 0, 0.1036], ["Ni", "4i", 0.3362, 0, 0.7886], ["Pt", "4i", 0.3415, 0, 0.4406], ["Ge", "2a", 0, 0, 0]], "relaxed_in": "r²SCAN", "starting_structure": "a calculated one from the Alexandria database"}, "values": {"sites": {"Ni1": {"Vzz_1e21_V_per_m2": -2.63, "asymmetry": 0.41, "isotope": "61Ni", "quadrupole_coupling_size_MHz": 10.3, "highest_NQR_line_MHz": 5.3}, "Ni2": {"Vzz_1e21_V_per_m2": -2.0, "asymmetry": 0.04, "isotope": "61Ni", "quadrupole_coupling_size_MHz": 7.85, "highest_NQR_line_MHz": 3.93}, "Ni3": {"Vzz_1e21_V_per_m2": 2.33, "asymmetry": 0.99, "isotope": "61Ni", "quadrupole_coupling_size_MHz": 9.12, "highest_NQR_line_MHz": 5.26}, "Pt": {"Vzz_1e21_V_per_m2": 4.97, "asymmetry": 0.92, "Vzz_axis": "at 63° to its shortest bond (to Ni)"}, "Ge": {"Vzz_1e21_V_per_m2": 8.03, "asymmetry": 0.58, "isotope": "73Ge", "quadrupole_coupling_size_MHz": 38.1, "highest_NQR_line_MHz": 6.16}}}, "ground_state": {"method": "r²SCAN", "program": "our DFT code", "energy_above_hull_meV_per_atom": 82, "magnetic_order": "ferromagnetic"}, "notes_on_the_results": {"notes": ["By Löwdin's projections in our DFT code, Pt's d orbitals hold 9.03 electrons, and dxy + dx²−y² − (dxz + dyz)/2 − dz² is −0.06, with z along the axis of Vzz. These counts move charge from anions to cations, so they compare only between sites with like neighbours, and to about 0.03 electron. A positive imbalance makes Vzz more positive, but uneven p orbitals, which aren't counted, often outweigh it.", "The gradient at Pt is what is left of large parts that cancel.", "The gradient at Ni1, Ni2 and Ni3 is less sure than the known error says. In our repeats of gradients over 0.3 × 10²¹ V/m² that passed our other checks, our DFT code's and VASP's sizes differed by over a quarter at 17 of 48 sites of Ni, against 4% of the sites of most other elements.", "At Ni1, Ni2, Ni3 and Ge, a coarser mesh of k-points may change the gradient by up to a quarter, or by 0.04 × 10²¹ V/m² where it is small.", "Where the asymmetry is near 1, Vzz's sign and axis say little."]}, "run_times": {"this_property": ["Our DFT code, r²SCAN single point with electric field gradients (9 atoms, 3,888 k-points, spin-polarised): 6.2 min on 16 vCPUs (Intel Xeon).", "Our DFT code, r²SCAN single point with electric field gradients on a coarser k-mesh as a check (9 atoms, 1,920 k-points, spin-polarised): 1.7 min on 16 vCPUs (Intel Xeon).", "Our DFT code, r²SCAN single point (9 atoms, 960 k-points, spin-polarised): 52 s on 16 vCPUs (AMD EPYC).", "Together these used 2.3 vCPU-hours."]}}